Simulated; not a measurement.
{"formula": "MgZn2(AsO4)2", "space_group": "P2_1/c", "property": "point defect", "of": {"defect": "V on Mg's site"}, "method": {"name": "r²SCAN supercell at one k-point, searched from several starting structures in PBEsol, relaxed in VASP, given its energies by single points in our DFT code, corrected for its size, and set against HSE06's band edges", "program": "VASP 6.6.1 for the supercells' structures, with our DFT code for their energies, our DFT code for the band edges and the permittivity, and pydefect 0.10.1 for the correction", "known_error": "Twenty-nine levels of Ti to Cu, nearly all in tetrahedral semiconductors, were 0.2 eV from measured ones on average, but both in gaps of over 3.5 eV were 0.8 too high; formation energies were 0.5 eV off for Schottky and Frenkel pairs, nearly all in halides, and a like calculation of neutral oxygen vacancies was 0.8 eV off. All those tests but the oxygen vacancies' had VASP's energies for the supercells, and not our DFT code's. The cells weren't relaxed again in our DFT code, which would usually change the energies only slightly. A capture's relaxation and emission peak are more sensitive to that."}, "notes": ["Charges from +3 to −3 were calculated, in a supercell of 78 atoms whose images lie 9.9 Å apart. There, at one mean-value k-point, away from Γ, VASP relaxed 42 defect structures with PBEsol, and then, with r²SCAN, the best at each charge that the defect held. A relaxation stops, often at its first step in the second functional, once it is predicted to gain under 4 meV more in the first or 8 meV in the second, and that gain is counted. One that runs out of steps may have up to 50 meV left. The size correction (after Kumagai and Oba) uses a static permittivity of 6.4 to 8.3 by axis.", "The remaining notes are on the crystal's structure and ground state.", "The gap in r²SCAN is typically 20 to 30% too narrow, by our tests."], "caution": "Some of these results are doubtful; see the notes after them.", "values": {"host_band_gap_eV": 4.89, "stable_charges": [3, 2, 1, 0, -2], "further_charges_may_be_stable": true, "transition_levels": [{"charges": "+3/+2", "above_valence_band_eV": 0.55, "below_conduction_band_eV": 4.34}, {"charges": "+2/+1", "above_valence_band_eV": 1.8, "below_conduction_band_eV": 3.09}, {"charges": "+1/0", "above_valence_band_eV": 3.68, "below_conduction_band_eV": 1.21}, {"charges": "0/-2", "above_valence_band_eV": 4.58, "below_conduction_band_eV": 0.31}], "formation_energy_with_fermi_level_at_valence_band_top_eV": {"+3": -4.24, "+2": -3.69, "+1": -1.89, "0": 1.79, "-1": 6.39, "-2": 10.96, "-3": 15.89}, "formation_energy_with_fermi_level_in_mid_gap_eV": 0.56, "growth_for_these_energies": {"favours_the_defect": "most", "chemical_potentials_from_elements_at_0_K_eV": {"V": -5.02, "Mg": -5.11}, "in_equilibrium_with": ["solid Zn₃(AsO₄)₂ from the Materials Project", "solid As₂O₃ from the Materials Project", "solid ZnAs₂O₄ from the Materials Project", "solid Zn₂V₂O₇ from the Materials Project"]}, "unpaired_electrons": {"+3": 0, "+2": 1, "+1": 2, "0": 3, "-2": 1}, "capture_of_a_carrier": {"charge_before": 2, "captures": "electron", "zero_phonon_line_eV": 3.09, "relaxation_energy_eV": 1.05, "mean_phonon_energy_meV": 84, "huang_rhys_factor": null, "classical_barrier_to_nonradiative_capture_eV": null, "emission_peak_if_radiative_eV": 2.04, "emission_width_at_300_K_eV": 0.72}}, "structure": {"cell": {"a": 5.296, "b": 8.401, "c": 8.871, "beta": 119.76}, "sites": [["Mg", "2a", 0, 0, 0], ["Zn", "4e", 0.0175, 0.1388, 0.6127], ["As", "4e", 0.3536, 0.6939, 0.3062], ["O", "4e", 0.1762, 0.6278, 0.7436], ["O", "4e", 0.2132, 0.5668, 0.1357], ["O", "4e", 0.2753, 0.6365, 0.4595], ["O", "4e", 0.2847, 0.1982, 0.1155]], "relaxed_in": "r²SCAN", "starting_structure": "a calculated one from the Materials Project"}, "ground_state": {"method": "r²SCAN", "program": "our DFT code", "energy_above_hull_meV_per_atom": 0, "magnetic_order": "none"}, "notes_on_the_results": {"notes": ["Aligned by the mean electrostatic potential, HSE06's valence-band top lies 0.90 eV below r²SCAN's, and its conduction-band bottom 0.44 eV above r²SCAN's, whose gap is 3.55 eV with the supercell's settings. Unless it is said below, a deep level stays put while those edges move, so its depth changes by that edge's shift.", "The formation energies and levels are from single points in our DFT code with r²SCAN, at the same k-point, on the structures that VASP relaxed: the perfect cell's and the defect's at charges of +3, +2, +1, 0, −1, −2 and −3. The elements' energies are our DFT code's too, as the chemical potentials are. The structures, the spins, the orbitals that decide which states count and the relaxation that follows a capture are VASP's. So are r²SCAN's own gap and band edges above, and the energy by which the perfect crystal traps a carrier, which therefore compares only roughly with the energies here.", "The level (0/−2) takes more than one electron at once, but there the charge −1 lies 0.01 eV higher, so near that a negative U isn't shown.", "At a charge of +3, it has 6 O at 1.80 to 1.99 Å, where Mg had 6 O at 2.02 to 2.17 Å. At a charge of +2, with one unpaired electron and 85% of the atoms' spin on one V, it has 6 O at 1.82 to 2.06 Å, where Mg had 6 O at 2.02 to 2.17 Å. At a charge of +1, with two unpaired electrons and 94% of the atoms' spin on one V, it has 6 O at 2.00 to 2.06 Å, where Mg had 6 O at 2.02 to 2.17 Å. At a charge of 0, with three unpaired electrons and 97% of the atoms' spin on one V, it has 6 O at 2.09 to 2.16 Å, where Mg had 6 O at 2.02 to 2.17 Å. At a charge of −2, with one unpaired electron and 87% of the atoms' spin on one V, it has 6 O at 1.70 to 2.20 Å, where Mg had 6 O at 2.02 to 2.17 Å, and lies 0.3 Å off the site, and 2 O atoms have moved 1.2 to 1.5 Å off their sites.", "At a charge of −3 it or the atoms near it can rearrange, but the best such structure that was found misses being stable by 0.04 eV where it comes nearest: it has 6 O at 1.69 to 2.24 Å, where Mg had 6 O at 2.02 to 2.17 Å, and lies 0.5 Å off the site, and 3 O atoms have moved 1.3 to 1.6 Å off their sites.", "At a charge of +2 the defect can capture an electron from the conduction-band bottom, which frees 3.09 eV. The atoms then move, by 3.0 amu^½ Å in mass-weighted distance, and give 1.05 eV to phonons, so the emission peaks at 2.04 eV. Of that relaxation, 0.34 eV is the correction for the cell's size, mostly for the ions' polarisation beyond it. The motion and its forces are only those within the cell. By the forces that set off that motion, the phonons' mean energy is 84 meV. That makes the band 0.70 eV wide at half its height in the cold, and 0.72 eV at 300 K. The classical barrier to capture and the Huang–Rhys factor are too sensitive to the small forces that were left on the initial structure to be given. Any error in HSE06's gap passes into these energies. Stiff modes rule the phonons' mean energy, so a Huang–Rhys factor made from it would be a lower bound. This isn't the light of a transition within V's own d or f shells, which wasn't calculated. In our tests in GaN, this method's emission peaks were 0.15 to 0.9 eV too low.", "At a charge of +1 at least one starting structure didn't settle, or rearranged the whole cell, and is left out. Where V has a partly filled d or f shell, its levels are less sure, since r²SCAN misplaces such a shell.", "O₂ is taken as no richer than at 1000 K and 1 bar, and all else is at 0 K. With the Fermi level less than 1.89 eV above the valence-band top its energy is below zero, so it would form until it had pushed the Fermi level back.", "The size correction reaches 2.1 eV, so the energy at a charge of +3 and −3 is less sure. The level (+3/+2) lies inside r²SCAN's own valence band, and would leave the gap if it moved with that edge to HSE06's. The level (0/−2) lies inside r²SCAN's own conduction band, and would leave the gap if it moved with that edge to HSE06's. By this method, the last hole at a charge of +3 is bound hardly more deeply, if at all, than one that traps itself in the perfect crystal, which gains 0.83 eV with its self-interaction avoided. So it may belong or pass to the host, and that charge may not be stable. Only the nearest neighbours are listed, so longer bonds may be left out. HSE06 often makes so wide a gap too narrow, by a few tenths of an eV or, in the widest, by over 2 eV, so levels may lie further from one edge or both than is given, and one just inside the true gap may be missed. The edges' error also passes into the formation energies of charged states, and of those with a shallow or localised carrier."]}, "run_times": {"this_property": ["Our DFT code, r²SCAN single point (26 atoms, 36 k-points): 28 s on 4 vCPUs (Intel Xeon).", "Our DFT code, HSE06 single point with band energies (26 atoms, 20 k-points, bands at 4 k-points): 2.4 min on 16 vCPUs (Intel Xeon).", "Our DFT code, r²SCAN single point with band energies (26 atoms, 60 k-points, bands at 4 k-points): 6 s on 16 vCPUs (AMD EPYC).", "Our DFT code, r²SCAN DFPT Γ-point phonons, permittivity and Born charges with their ground state (26 atoms, 36 k-points, further k-points of its own for the field's response): 1.9 min on 16 vCPUs (Intel Xeon).", "pydefect, finite-size charge corrections, 46 runs: 1 to 4 s each on 4 vCPUs, summing to 1.9 min.", "Our DFT code, r²SCAN single point, 8 runs (78 atoms, 1 k-point): from 15 s (charged cell) to 4.9 min (spin-polarised, charged cell) on 4 vCPUs, summing to 13 min.", "Its runs, timed or not, include those on the perfect crystal, and any on an element, but not those behind its hull of competing phases."]}}